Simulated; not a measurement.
{"material": "amorphous Si₈₇B₁₃ oxynitride with 31% N", "nominal_atomic_percent": {"B": 4.86, "N": 19.41, "O": 43.21, "Si": 32.52}, "how_its_cells_were_made": "The learned potential PET-MAD-S 1.6 cooled 6 melts of about 99 atoms (starting temperature 4100 to 4400 K) at 110 to 120 K/ps, with its pressure corrected to DFT's, to 45% of their starting temperature, and then to 300 K in a few ps. VASP, in r²SCAN+rVV10 without spin, then relaxed each glass's atoms and volume at 0 K. Springs kept the hot anions from pairing. So fast a quench leaves more disorder than a real glass has, and the composition may really crystallise or unmix.", "caution": "Some of these results are doubtful; see the notes after them.", "cells": 6, "density": {"method": "The volume that VASP's r²SCAN+rVV10 gave after the learned potential's quench.", "known_error": "It was 4% from the measured density (root mean square) in 45 oxide glasses and dense films.", "caution": "Some of these results are doubtful; see the notes after them.", "g_per_cm3": 2.41, "notes_on_the_results": {"caution": ["In cell 2, 11% of the volume lies over 2.2 Å from any atom, where another cell of this glass has 1%. Such holes can put the density, the conductivity and the dielectric constants far under a dense film's."]}}, "thermal_conductivity": {"method": "Calculated by the harmonic theory of Allen and Feldman, in r²SCAN+rVV10 without spin, by our plane-wave PAW DFT code. That relaxed each cell's atoms again at its volume, to 0.003 eV/Å, and found its force constants by perturbation theory, at 500 eV and Γ. They were interpolated to 4×4×4 wavevectors, with the long-ranged forces of the Born charges. A mode's diffusivity sums its couplings to the others by the heat flux, and we gave that sum's delta function a Gaussian's standard deviation of 1.7 to 1.8 meV, which is four spacings of the lower half of the modes. The modes have Bose–Einstein statistics, and the structure is frozen at every temperature. Anharmonicity, the long free paths of sound waves, any electrons' heat and a film's interfaces are left out.", "known_error": "It usually reads low, and it failed its check on films. For about 55 bulk oxide glasses at room temperature, it gave a median 0.8 of the measured value, and 0.65 to 1.1 for eight in ten. About a quarter of those were measured as diffusivities, which we multiplied by our own heat capacities. For 19 oxide and nitride films the median was 0.8 too, but that range was 0.5 to 1.6, and it predicted the changes between one laboratory's films no better than assuming none. In–Zn and In–Ga–Zn oxides read 0.45 to 0.75, and no oxide of Hf or Zr could be checked. Other temperatures are nearly unchecked, and the cold values can be much lower still, as Si₃N₄'s was at 100 K.", "numerical_tests": "In tests on three to fourteen oxide cells each, other k-points, a higher cutoff or HSE06 moved the value at 300 K by under 2%. Twice the atoms moved Al₂O₃'s by 2%, and SiO₂'s by −1 ± 8%. VASP's force constants, with our own sum, agreed within 3% in two cells.", "at_300_k_w_per_m_k": 0.921, "its_standard_error_over_the_cells": 0.05, "by_cell_at_300_k_w_per_m_k": {"1": 0.908, "2": 0.708, "3": 1.02, "4": 0.991, "5": 0.903, "6": 0.991}, "thermal_diffusivity_at_300_k_mm2_per_s": 0.519, "by_temperature_w_per_m_k": {"100 K": 0.401, "150 K": 0.593, "200 K": 0.734, "250 K": 0.84, "300 K": 0.921, "400 K": 1.03, "500 K": 1.1, "600 K": 1.15}}, "minimum_thermal_conductivity": {"method": "Cahill and Pohl's formula, for comparison, with the speeds of sound from Voigt's averages of VASP's r²SCAN+rVV10 elastic constants. For those a learned potential proposed how the ions follow a strain.", "known_error": "For about 75 oxides and nitrides, the value at 300 K was a median 1.0 times the measured one, and 0.7 to 1.6 for eight in ten. Such cells' Young's moduli average about a fifth under the measured ones, so the speeds are probably a tenth low.", "longitudinal_and_transverse_speeds_km_per_s": [7.06, 4.1], "at_300_k_w_per_m_k": 1.2, "at_high_temperature_w_per_m_k": 1.5}, "thermodynamics": {"method": "Our harmonic sums over the same r²SCAN+rVV10 modes of our DFT code, at constant volume.", "known_error": "They weren't checked against measurements. They leave out anharmonicity, expansion, the glass transition and the configurational entropy.", "heat_capacity_j_per_g_k": {"100 K": 0.229, "150 K": 0.382, "200 K": 0.517, "250 K": 0.633, "300 K": 0.733, "400 K": 0.886, "500 K": 0.991, "600 K": 1.06}, "vibrational_entropy_at_300_k_j_per_k_and_mole_of_atoms": 12.3, "zero_point_energy_mev_per_atom": 110.0}, "vibrations": {"method": "Our sums over the same harmonic r²SCAN+rVV10 modes and Allen–Feldman diffusivities of our DFT code, with the cells pooled. A participation ratio is 1 where all atoms share a mode's energy equally.", "known_error": "They weren't checked against measurements. In four cells of various glasses, VASP's wavenumbers agreed within about 5 cm⁻¹ (root mean square). So small a cell describes the lowest band poorly, and overstates a localised mode's participation ratio.", "columns": ["per cent of the modes", "their mean diffusivity in mm²/s", "per cent of the conductivity at 300 K", "their mean participation ratio at Γ", "per cent of the infrared intensity at Γ, by the Born charges of every cell"], "by_wavenumber_per_cm": {"0 to 100": [3.7, 1.001, 12.5, 0.37, 0.0], "100 to 200": [10.0, 0.759, 24.6, 0.47, 0.2], "200 to 300": [11.6, 0.617, 21.6, 0.47, 0.9], "300 to 400": [12.7, 0.507, 17.4, 0.47, 3.3], "400 to 500": [11.3, 0.377, 10.1, 0.45, 6.9], "500 to 600": [6.4, 0.323, 4.1, 0.37, 3.5], "600 to 700": [6.6, 0.329, 3.4, 0.32, 3.8], "700 to 800": [7.6, 0.274, 2.7, 0.32, 6.5], "800 to 900": [7.0, 0.187, 1.3, 0.24, 13.3], "900 to 1000": [6.4, 0.154, 0.7, 0.16, 17.8], "1000 to 1100": [7.1, 0.216, 0.9, 0.19, 21.2], "1100 to 1200": [4.9, 0.242, 0.5, 0.15, 9.0], "1200 to 1300": [2.7, 0.157, 0.1, 0.07, 5.1], "1300 to 1400": [1.0, 0.109, 0.0, 0.04, 3.5], "1400 to 1500": [0.6, 0.143, 0.0, 0.03, 2.0], "1500 to 1600": [0.1, 0.038, 0.0, 0.02, 0.2], "1600 to 1700": [0.1, 0.037, 0.0, 0.02, 0.4], "1800 to 1900": [0.1, 0.019, 0.0, 0.02, 0.5], "1900 to 2000": [0.1, 0.041, 0.0, 0.02, 0.9], "2000 to 2100": [0.1, 0.079, 0.0, 0.02, 0.9]}}, "dielectric_response": {"method": "Perturbation theory in r²SCAN+rVV10 by our DFT code, on a shifted 2×2×2 mesh, with the ions' part from the harmonic modes at Γ. One soft mode can dominate that part in a cell, so these are medians over every cell.", "known_error": "These weren't themselves checked against measurements. In 356 oxide cells both constants were a median 2% above those of a method in VASP, whose static constant erred by about 25% against measured oxides. That one was 1.6 to 1.8 times too high for five of nine films with much La or Zr, and only 0.4 to 0.6 of the four highest measured constants, those of Nb₂O₅, SrTa₂O₆, LaLuO₃ and a bismuth borate.", "electronic_dielectric_constant": 2.65, "static_dielectric_constant": 4.84, "mean_born_charges_e": {"B": 1.98, "N": -2.01, "O": -1.73, "Si": 3.19}}, "notes_on_the_results": {"caution": ["In these cells, as last relaxed in r²SCAN+rVV10 by our DFT code, boron has only two neighbours within 2 Å at 6 of 29 sites. The learned potential's fast quench often leaves such atoms, which a real glass needn't have. In r²SCAN+rVV10, cells with them typically have a harmonic mode at 1,800 to 2,100 cm⁻¹, which cells without them lack."]}, "run_times": ["r²SCAN+rVV10 relaxation, perturbation theory with a field and Allen–Feldman sums in our DFT code, 6 runs (96 to 102 atoms): 406 to 796 s each on 16 vCPUs (AMD EPYC)."]}